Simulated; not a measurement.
{"formula": "CuMnTe4", "space_group": "P2/m", "property": "magnetocrystalline anisotropy and orbital moments", "method": {"name": "r²SCAN with spin–orbit coupling, in the projected form, by second variation, summed by tetrahedra", "program": "dft", "known_error": "On 20 ferromagnetic metals in our tests, given their measured structures and orders, it had the measured easy direction for 16 and the anisotropy constant within a factor of two for 10, but another order can reverse its sign. r²SCAN has no unique form for spins that can tilt. On 60 random magnets with small cells, in the DFT code but with smearing, older PAW data and coarser k-meshes, the spin–orbit part in its multicollinear form, which we trust less, differed from the projected form's by a median of 21%, and had the other sign for 6. In the projected form, second variation came within 10% of self-consistent runs for 56 of the 58 of those that had both."}, "notes": ["The anisotropy field is 2K/M, the magnetic hardness is √(K/μ₀M²), and the bound on the energy product is for a coercivity as large as that field.", "The anisotropy is for 0 K, and includes the dipolar energy. We haven't tested the orbital moments against measurements.", "An element's sites are numbered as they come in the structure.", "The remaining notes are on the crystal's structure and ground state.", "r²SCAN+rVV10 can give a metal moments that are too large, or that the real one lacks, and can choose the wrong order."], "caution": "The crystal's structure or ground state is in some doubt; see the notes after the results.", "structure": {"cell": {"a": 5.572, "b": 3.956, "c": 7.104, "beta": 91.07}, "sites": [["Cu", "1a", 0, 0, 0], ["Mn", "1f", 0, 0.5, 0.5], ["Te", "2m", 0.3053, 0, 0.3672], ["Te", "2n", 0.2185, 0.5, 0.8475]], "relaxed_in": "r²SCAN+rVV10", "starting_structure": "a calculated one from the Alexandria database"}, "values": {"anisotropy_constant_MJ_per_m3": 3.03, "anisotropy_energy_meV_per_magnetic_atom": 3.0, "easy_axis": "[1 0 0.72]", "hard_axis": "b", "direction_is_clear_of_the_k_point_error": true, "anisotropy_field_T": 27, "magnetic_hardness_parameter": 6.83, "bound_on_the_energy_product_kJ_per_m3": 16, "spin_magnetisation_T": 0.29, "orbital_moments_μB": {"spins along [1 0 0.72]": {"Mn": 0.06, "Te1": 0.041, "Te2": -0.001}, "spins along [1 0 −0.86]": {"Mn": 0.038, "Te1": 0.017, "Te2": 0.012}}}, "ground_state": {"method": "r²SCAN+rVV10", "program": "dft", "energy_above_hull_meV_per_atom": 38, "magnetic_order": "ferromagnetic", "kind_of_order_is_decided_in_this_method": false}, "notes_on_the_results": {"notes": ["Spin–orbit coupling is added to the collinear state by second variation. In r²SCAN the spin moments within atomic spheres are Mn 3.92, Te1 −0.07, Te2 −0.04 μB.", "The easiest direction is [1 0 0.72]. Spins along [1 0 −0.86] cost 2.96 meV per magnetic atom more, and along b, the hardest, 7.36. The barrier between the first two is K = 3.03 MJ/m³, to within about 0.11 from the k-points and how they are summed.", "In meV per magnetic atom, the energy along [1 0 −0.86] less that along [1 0 0.72] is made of +3.05 from spin–orbit coupling in second variation with smearing, −0.09 from removing the smearing and +0.00 from the dipolar fields between the atoms (without a sample's shape). Half the change in each element's spin–orbit energy is Cu +0.01, Mn +0.22, Te +2.83. That splits what two elements cause together equally between them, and would add up to the first part if second order were exact.", "Orbital moments are means over a site's atoms, projected on orthogonalised (Löwdin) atomic orbitals, in second variation, and positive where parallel to the atom's spin.", "The dipolar part is summed over the spin density of the run without spin–orbit coupling. It leaves out each atom's field on itself, taking an atom to be all the points that lie nearest to it.", "In its projected form, r²SCAN sees the spin density only along the direction that is being tested, so a tilt of the spins away from that direction has no exchange field.", "The finest k-mesh has 6,804 points. The directions' energies are summed on it by tetrahedra, which have no smearing but converge more slowly with the k-mesh. The density, the spin and orbital moments and the elements' shares have a Gaussian smearing of 0.1 eV. The PAW data and the cutoff, of 528 eV, are the defaults of the DFT code.", "The remaining notes are on the crystal's structure and ground state.", "Another structure of this formula, one built by analogy with a form of CuMnSe₄, in space group P2_1/c, lies 17 meV per atom below the crystal.", "The magnetic order is undecided, since the lowest states are too close to rank with confidence."]}, "run_times": {"this_property": ["r²SCAN single point (6 atoms, 252 k-points, spin-polarised): 64 s on 4 vCPUs (Intel Xeon).", "NumPy and SciPy, dipolar sum over the spin density: 8 s on 4 vCPUs (Intel Xeon).", "r²SCAN single point with force-theorem magnetic anisotropy, continued from the converged state, 2 runs (6 atoms, 252 k-points, spin-polarised): 9.7 min (2,016-point k-mesh for the non-self-consistent bands) and 23 min (6,804-point k-mesh for the non-self-consistent bands) on 4 vCPUs (Intel Xeon).", "Together these used 2.3 vCPU-hours."]}}